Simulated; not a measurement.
{"formula": "LiClO4", "space_group": "Pnma", "property": "relaxed structure and ground state", "method": {"name": "PBE", "program": "dft", "in_general": "The crystal is relaxed with density functional theory in a plane-wave PAW code, using PBE, a GGA functional, with spin. DFT starts from a learned potential's guess (PET-MAD or PET-OMat) where that lies near the starting structure, and from the starting structure too where the guess goes far. A few collinear magnetic orders are tried wherever a moment survives, and the relaxation keeps the starting symmetry unless such an order lowers it. All this is at 0 K, for perfectly ordered crystals, without zero-point energy, spin–orbit coupling, a Hubbard U or long-range dispersion forces."}, "structure": {"cell": {"a": 8.771, "b": 7.053, "c": 4.96}, "sites": [["Li", "4a", 0, 0, 0], ["Cl", "4c", 0.181, 0.25, 0.4551], ["O", "4c", 0.1249, 0.25, 0.7321], ["O", "4c", 0.3493, 0.25, 0.4543], ["O", "8d", 0.129, 0.0795, 0.3173]], "relaxed_in": "PBE", "starting_structure": "a measured one from the Crystallography Open Database", "before_relaxation": {"space_group": "Pnma", "cell": {"a": 8.657, "b": 6.913, "c": 4.832}, "sites": [["Li", "4a", 0, 0, 0], ["Cl", "4c", 0.1826, 0.25, 0.4581], ["O", "4c", 0.129, 0.25, 0.7395], ["O", "4c", 0.3499, 0.25, 0.4533], ["O", "8d", 0.1291, 0.0793, 0.3211]]}}, "values": {"volume_Å3_per_atom": 12.78, "density_g_per_cm3": 2.3, "formation_energy_eV_per_atom": -0.555, "band_gap_eV": 5.78, "least_direct_gap_eV": 5.79, "magnetic_order": "none"}, "measured": ["Measured at an unlisted temperature: a = 8.657 Å, b = 6.913 Å and c = 4.832 Å (Wickleder, Zeitschrift für anorganische und allgemeine Chemie 629, 1466, 2003; COD 1536552). The relaxed volume is 6.1% larger. In the measured cell, the relaxed fractional coordinates put every atom within 0.05 Å of its measured place."], "notes_on_the_results": {"notes": ["Relaxed LiClO₄: space group Pnma, 24 atoms in the primitive cell, 12.78 Å³ per atom, 2.30 g/cm³", "Neighbours: Li has 6 O (2 at 2.02, 2 at 2.22 and 2 at 2.46 Å) [LiO₆ octahedron, uneven bonds, angles 76 to 104°]. Cl has 4 O (3 at 1.46 and 1 at 1.48 Å). O1 has 1 Cl at 1.46 Å and 2 Li at 2.46 Å. O2 has 1 Cl at 1.48 Å and 2 Li at 2.22 Å. O3 has 1 Cl at 1.46 Å and 1 Li at 2.02 Å. The shortest Li–Li distance is 3.53 Å.", "Formation energy: −0.555 eV per atom, from bcc Li (space group Im-3m), Cl₂ molecules and O₂ molecules.", "Magnetism: no moments survive from a start with parallel spins.", "Band gap (PBE): 5.78 eV, indirect, from a point near k = (0, 0.34, 0) to Γ. The least direct gap is 5.79 eV, at Γ. Here k is in the reciprocal axes of the conventional cell."]}, "run_times": {"this_calculation": ["The learned potential PET-MAD, first guess at the structure, which DFT may not use (24 atoms): 15 s on 4 vCPUs (AMD EPYC).", "PBE single point, 2 runs (24 atoms): 18 s (36 k-points, spin-polarised) and 25 s (120 k-points) on 4 vCPUs (Intel Xeon).", "PBE relaxation (24 atoms, 36 k-points, 8 steps): 21 s on 4 vCPUs (Intel Xeon).", "PBE single point with band energies (24 atoms, 36 k-points, bands at 65 k-points): 14 s on 16 vCPUs (Intel Xeon).", "PBE single point with band energies, 2 runs (24 atoms, 36 k-points): 10 s (bands at 6 k-points) and 14 s (bands at 16 k-points) on 4 vCPUs (Intel Xeon).", "Together these used 11 vCPU-minutes."]}}